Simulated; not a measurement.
{"formula": "CaBiMn2O6", "space_group": "Pmn2_1", "property": "electric field gradients and quadrupole couplings", "method": {"name": "r²SCAN+U (U = 1.7 eV on Mn)", "program": "dft", "known_error": "In our tests on 74 crystals, none a known magnet or with a U, 83 quadrupole couplings lay typically 10% from the measured ones, but small ones can be far off, and in four salts with nearly degenerate d orbitals Fe's Mössbauer splittings were mostly 1.6 to 3 times too large."}, "notes": ["The gradients are for atoms at rest. Vzz is the tensor's principal value of largest size. A coupling is the size of eQVzz/h, for the isotope's tabulated quadrupole moment Q (Stone, IAEA, INDC(NDS)-0833, 2021, and for Bi arXiv:2503.19488). A site's number counts its element's sites in the structure's order. The gradients are calculated with harder PAW data than usual, which can change the gradients at elements other than Bi by about a tenth.", "Spin–orbit coupling is left out, which can move the gradients at and beside Bi. In our tests it moved some heavy elements' by next to nothing, and Bi's in Bi₂Se₃ by over half.", "The gradients are those of the magnetic state, whose order, uneven filling of the orbitals or slight distortion can give a site a gradient or an asymmetry that the structure's symmetry forbids. Where it makes a site's atoms differ, the largest is given. An NQR line leaves out the hyperfine field of that order, which would split it.", "The remaining notes are on the crystal's structure and ground state.", "r²SCAN+U can choose the wrong magnetic order, or give one to a crystal that really has none."], "caution": "Some of these results are doubtful; see the notes after them.", "values": {"sites": {"Ca": {"Vzz_1e21_V_per_m2": -2.05, "asymmetry": 0.39, "isotope": "43Ca", "quadrupole_coupling_size_MHz": 2.03, "highest_NQR_line_MHz": 0.427}, "Bi": {"Vzz_1e21_V_per_m2": -12.7, "asymmetry": 0.04, "Vzz_axis": "at 52° to its shortest bond (to O)", "isotope": "209Bi", "quadrupole_coupling_size_MHz": 130, "highest_NQR_line_MHz": 21.7}, "Mn": {"Vzz_1e21_V_per_m2": 0.38, "asymmetry": 0.62, "isotope": "55Mn", "quadrupole_coupling_size_MHz": 3.06, "highest_NQR_line_MHz": 0.863}, "O1": {"Vzz_1e21_V_per_m2": 8.26, "asymmetry": 0.48, "isotope": "17O", "quadrupole_coupling_size_MHz": 5.11, "highest_NQR_line_MHz": 1.47}, "O2": {"Vzz_1e21_V_per_m2": 7.72, "asymmetry": 0.89, "isotope": "17O", "quadrupole_coupling_size_MHz": 4.78, "highest_NQR_line_MHz": 1.29}, "O3": {"Vzz_1e21_V_per_m2": 8.24, "asymmetry": 0.69, "isotope": "17O", "quadrupole_coupling_size_MHz": 5.1, "highest_NQR_line_MHz": 1.42}, "O4": {"Vzz_1e21_V_per_m2": 8.29, "asymmetry": 0.58, "isotope": "17O", "quadrupole_coupling_size_MHz": 5.13, "highest_NQR_line_MHz": 1.45}}}, "structure": {"cell": {"a": 7.599, "b": 5.468, "c": 5.374}, "sites": [["Ca", "2a", 0, 0.2049, 0], ["Bi", "2a", 0, 0.703, 0.4813], ["Mn", "4b", 0.2497, 0.2479, 0.4902], ["O", "2a", 0, 0.2701, 0.5677], ["O", "2a", 0, 0.7707, 0.9117], ["O", "4b", 0.2091, 0.4618, 0.2011], ["O", "4b", 0.21, 0.9608, 0.2806]], "relaxed_in": "r²SCAN+U (U = 1.7 eV on Mn)", "starting_structure": "a calculated one from the Alexandria database"}, "ground_state": {"method": "r²SCAN+U", "program": "dft", "energy_above_hull_meV_per_atom": 22, "magnetic_order": "ferromagnetic"}, "notes_on_the_results": {"notes": ["Among the atoms of Bi, Vzz lies along 2 different directions.", "By Löwdin's projections, Bi's p orbital along the axis of Vzz holds 0.54 electrons, and the two across it 0.51 each on average. These counts move charge from anions to cations, so they compare only between sites with like neighbours, and to about 0.03 electron. In our tests an imbalance of under 0.2 electron followed the gradient poorly.", "At Ca, Mn, O1, O2, O3 and O4, a coarser mesh of k-points may change the gradient by up to a quarter, or by 0.04 × 10²¹ V/m² where it is small.", "Where the asymmetry is near 1, Vzz's sign and axis say little.", "The remaining notes are on the crystal's structure and ground state.", "The crystal's relaxation began in space group Cm with 10 atoms in the primitive cell, and didn't keep that symmetry.", "The electrons with a U may settle in several states, and this is the lowest that a search found in this cell.", "The crystal comes out as a metal with its U, which suits insulators: a U favours moments, and an order of charges or orbitals that would open a gap can be missed."]}, "run_times": {"this_property": ["r²SCAN+U single point with electric field gradients, 2 runs (40 atoms, spin-polarised, 800 eV cutoff): 6.5 min (120 k-points) and 17 min (240 k-points) on 16 vCPUs (AMD EPYC).", "r²SCAN+U single point (40 atoms, 224 k-points, spin-polarised): 8.8 min on 16 vCPUs (AMD EPYC).", "Together these used 8.7 vCPU-hours."]}}